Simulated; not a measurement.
{"formula": "La6CoIr2Pd", "space_group": "R3", "property": "relaxed structure and formation energy", "method": {"name": "r²SCAN", "program": "our DFT code", "known_error": "On alloys and other crystals with few anions or none in our tests, it missed measured formation enthalpies by 0.05 eV per atom and volumes by 1.5% on average. Its competing phases and elements may have used any of our builds. Put on one zero, their energies agreed within 0.13 meV per atom in nine of ten, but about one magnetic run in fifty ended in another state."}, "notes": ["A learned potential took the relaxation's first steps, and DFT finished it. No distortion of lower symmetry was looked for, except any that an order of spins or orbitals brings, so the crystal may be unstable against one.", "The values with spin–orbit coupling rest on a further run, with no atom moved. All the others leave it out. In our tests on six compounds, our DFT code and VASP differed by 0.01 eV per atom on average in the coupling's effect on the formation energy.", "The hull is built from a list of measured and predicted phases of these elements, in the same method. Most of those were relaxed by a learned potential and then loosely by DFT, which in a few left the potential's cell as it was.", "In our tests the cohesive energies of 22 transition metals missed by 0.4 eV per atom on average, and a compound carries its elements' errors in proportion.", "The states at the Fermi level are averaged over about 0.1 eV.", "A label such as La1 counts that element's sites, in the structure's order.", "Our list of phases has no other structure of this formula, so none was compared.", "r²SCAN puts the magnetic metals Cr, Fe and Co too low in energy beside many of their compounds, so one that has been made can seem unstable, most of all where that element is among its competing phases. In our tests, the formation energies of CoSb, Co₂P, Zr₂Co, HfCo₂, FeGe, FeSi and Cr₃Si lay about 0.1 to 0.2 eV per atom above measured ones, but those of Pt's alloys with Cr or Fe (CrPt₃, FePt, FePt₃ and Fe₃Pt) lay about as far below."], "values": {"formation_energy_eV_per_atom": -0.508, "energy_above_hull_meV_per_atom": 89, "cohesive_energy_eV_per_atom": 5.17, "band_gap_eV": 0.0, "states_at_fermi_level_per_eV_per_atom": 0.68, "unenhanced_sommerfeld_coefficient_mJ_per_K2_per_mol_of_atoms": 1.6, "density_g_per_cm3": 7.76, "volume_Å3_per_atom": 29.58, "magnetic_order": "none", "formation_energy_with_spin_orbit_eV_per_atom": -0.49, "band_gap_with_spin_orbit_eV": 0.0, "states_at_fermi_level_with_spin_orbit_per_eV_per_atom": 0.68, "dimensions_of_bonding": 3, "is_polar": true, "nearest_neighbours_Å": {"La–Co": 2.76, "La–Ir": 2.9, "La–Pd": 2.98}, "neighbours": {"La1": "1 Co at 2.76 Å, 2 Ir at 2.90 and 2.93 Å, 1 Pd at 3.05 Å and 9 La at 3.95 to 4.21 Å", "La2": "1 Co at 2.89 Å, 2 Ir at 2.90 and 2.92 Å, 1 Pd at 2.98 Å and 10 La at 3.95 to 4.22 Å", "Co": "6 La (3 at 2.76 and 3 at 2.89 Å) and 1 Ir at 3.20 Å", "Ir1": "6 La (3 at 2.90 and 3 at 2.92 Å) and 1 Co at 3.20 Å", "Ir2": "6 La (3 at 2.90 and 3 at 2.93 Å) and 1 Pd at 3.12 Å", "Pd": "6 La (3 at 2.98 and 3 at 3.05 Å) and 1 Ir at 3.12 Å"}, "lowest_mixture_of_other_formulas": [{"formula": "La7Ir3", "space_group": "P6_3mc", "share_of_atoms": 0.667, "formation_energy_eV_per_atom": -0.635, "structure_is_from": "the Materials Project"}, {"formula": "LaPd", "space_group": "Cmcm", "share_of_atoms": 0.2, "formation_energy_eV_per_atom": -0.844, "structure_is_from": "the Materials Project"}, {"formula": "LaCo3", "space_group": "R-3m", "share_of_atoms": 0.133, "formation_energy_eV_per_atom": -0.036, "structure_is_from": "Alexandria"}], "energy_above_that_mixture_meV_per_atom": 89}, "structure": {"cell": {"a": 7.192, "c": 19.815}, "sites": [["La", "9b", 0.0036, 0.6557, 0], ["La", "9b", 0.0159, 0.3396, 0.1616], ["Co", "3a", 0, 0, 0.4081], ["Ir", "3a", 0, 0, 0.2467], ["Ir", "3a", 0, 0, 0.7535], ["Pd", "3a", 0, 0, 0.9108]], "relaxed_in": "r²SCAN", "before_relaxation": {"source": "a calculated one from the Alexandria database", "space_group": "R3", "cell": {"a": 7.202, "c": 19.909}, "sites": [["La", "9b", 0.0027, 0.656, 0], ["La", "9b", 0.0163, 0.3391, 0.1617], ["Co", "3a", 0, 0, 0.4093], ["Ir", "3a", 0, 0, 0.2468], ["Ir", "3a", 0, 0, 0.7531], ["Pd", "3a", 0, 0, 0.911]]}}, "notes_on_the_results": {"notes": ["The formation energy is relative to double hcp La, ferromagnetic fcc Co (lower in r²SCAN than its usual form), fcc Ir and fcc Pd (ferromagnetic in r²SCAN, unlike the real metal; the moments lower that metal by about 10 meV per Pd atom).", "No lower state came from starting with parallel spins. The first, coarse run had moments, which died in the relaxation."]}, "run_times": {"relaxation_and_ground_state": ["The learned potential PET-OMat, first guess at the structure, which DFT may not use (10 atoms): 8 s on 4 vCPUs (AMD EPYC).", "Our DFT code, r²SCAN single point, 4 runs (10 atoms): from 15 s (5×5×5 k-mesh, light settings) to 74 s (50 k-points, spin-polarised) on 4 vCPUs (AMD EPYC), summing to 3.2 min.", "Our DFT code, r²SCAN single point (10 atoms, 7×7×7 k-mesh): 19 s on 16 vCPUs (AMD EPYC).", "Our DFT code, r²SCAN relaxation, 2 runs (10 atoms, 162 k-points, spin-polarised, 5 steps): 51 to 66 s each on 16 vCPUs (AMD EPYC).", "Our DFT code, r²SCAN single point with band energies (10 atoms, 196 k-points, bands at 145 k-points): 27 s on 16 vCPUs (AMD EPYC).", "Our DFT code, r²SCAN single point with density of states (10 atoms, 4×4×4 k-mesh, 8×8×8 k-mesh for the density of states): 15 s on 16 vCPUs (AMD EPYC).", "Our DFT code, r²SCAN+SOC single point with density of states (10 atoms, 4×4×4 k-mesh, 8×8×8 k-mesh for the density of states): 67 s on 16 vCPUs (AMD EPYC).", "Together these used 79 vCPU-minutes."]}}